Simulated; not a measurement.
{"formula": "PbBiO2Cl", "space_group": "Cmcm", "property": "the gap in a hybrid whose share of exact exchange follows the crystal's screening", "method": {"name": "a dielectric-dependent hybrid, starting from the crystal as relaxed in r²SCAN", "program": "dft", "run_in": "DD-r²SCANH with spin–orbit coupling", "in_general": "DD-r²SCANH is r²SCAN with a share 1/ε∞ of exact exchange at every range. Elements beyond Ni bring spin–orbit coupling, except beside some lanthanides. Zero-point motion, narrowing wide gaps by up to 1 eV, is omitted. Allowing for both, over 39 solids (Riemelmoser et al., 2026, Nat. Commun. 17, 8323) its mean error was 0.1 eV for gaps under 4.5 eV and 0.4 above. HSE06 rivals it only below 2 eV. The DFT code gives the permittivity and the levels, and our own scripts find the band edges among them.", "caveats": ["This hybrid has no fitted number, but its authors chose r²SCAN as its base by agreement with measured band gaps, and this crystal may have been among those compared."]}, "notes": ["The DFT code calculated the crystal as relaxed in r²SCAN, with no atom moved, in the dielectric-dependent hybrid DD-r²SCANH, which here is r²SCAN with 19.2% exact exchange at every range."], "structure": {"cell": {"a": 5.649, "b": 12.501, "c": 5.592}, "sites": [["Pb", "4c", 0, 0.1064, 0.25], ["Bi", "4c", 0, 0.4118, 0.25], ["O", "8e", 0.2634, 0, 0], ["Cl", "4c", 0, 0.7549, 0.25]], "relaxed_in": "r²SCAN", "starting_structure": "a measured one from the Crystallography Open Database"}, "values": {"band_gap_by_DD-r²SCANH_in_eV": 3.54, "excess_of_the_least_direct_gap_over_the_band_gap_by_DD-r²SCANH_in_eV": 0.01, "electronic_permittivity_by_r²SCAN": 5.2}, "notes_on_the_results": {"notes": ["That share is the inverse of the electronic permittivity, which by perturbation theory in r²SCAN is 5.20, the mean of the principal values 4.87, 5.30 and 5.42.", "Band gap in DD-r²SCANH, with spin–orbit coupling: 3.54 eV, indirect, from a point near k = (0.58, 0, 0.42) to Γ. The least direct gap is 3.55 eV, at Γ. Without the coupling the band gap is 3.72 eV. Here k is in the reciprocal axes of the conventional cell."]}, "run_times": {"this_calculation": ["r²SCAN DFPT permittivity and Born charges with their ground state (10 atoms, 96 k-points, further k-points of its own for the field's response): 30 s on 16 vCPUs (Intel Xeon).", "r²SCAN-based global hybrid single point with band energies (10 atoms, 48 k-points, bands at 5 k-points): 44 s on 16 vCPUs (AMD EPYC).", "r²SCAN-based global hybrid+SOC single point with band energies (10 atoms, 48 k-points, bands at 2 k-points): 8.7 min on 16 vCPUs (Intel Xeon).", "Together these used 2.7 vCPU-hours."]}}